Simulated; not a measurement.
{"formula": "GdAl2", "space_group": "Fd-3m", "property": "surface energy and work function", "of": {"face": "(1 1 1)", "terminations": ["3 Al, with Gd at 1.71 Å beneath it as cut", "Gd, with Al at 0.57 Å beneath it as cut"]}, "method": {"name": "r²SCAN on a slab", "program": "dft", "known_error": "In our r²SCAN tests on four faces of Fe and Ni, work functions were 0.25 to 1.0 eV too low, and Fe's mean surface energy matched measurement; other magnets' are untested."}, "notes": ["The slab was started in the crystal's magnetic order, and no other was tried at the face.", "The surface stress is rough: in our test on one face of a metal, it went from 0.8 to 1.9 N/m with the mesh and the thickness.", "The moments are sizes, for each element's outermost atoms, however deep those lie. Each is within a sphere whose radius is about 0.4 of its atom's shortest bond, so a change in that bond at the face changes the value by that alone.", "The cut breaks 33.4 Gd–Al (3.27 Å), 11.1 Al–Al (2.79 Å) and 3.7 Gd–Gd (3.42 Å) bonds per nm², for the two new faces together.", "The slab's two sides differ, so its energy and stress are their means, and any pair of numbers is in the order of the terminations.", "The slab is bare and stoichiometric. A learned potential (PET-OMat, with Tb for Gd) chose its cut and starting positions, from which r²SCAN relaxed it, with its middle held. A reconstruction may have been missed, and no other thickness was tried.", "The remaining notes are on the crystal's structure and ground state.", "r²SCAN can choose the wrong magnetic order in a metal."], "structure": {"origin_choice": 2, "cell": {"a": 7.889}, "sites": [["Gd", "8a", 0.125, 0.125, 0.125], ["Al", "16d", 0.5, 0.5, 0.5]], "relaxed_in": "r²SCAN", "starting_structure": "a calculated one from the Materials Project", "slab": {"atoms": 18, "thickness_A": 13.7, "surface_cell": {"a": 5.58, "b": 5.58, "gamma": 120.0}}}, "values": {"mean_surface_energy_J_per_m2": 1.31, "work_function_eV": [4.48, 3.11], "mean_tensile_surface_stress_averaged_over_directions_N_per_m": 1.3, "outer_atoms_move_out_from_slab_middle_A": [{"Al": -0.06}, {"Gd": -0.05}], "moment_within_spheres_of_topmost_atoms_μB": [{"Gd": 7.29}, {"Gd": 7.51}], "their_moment_within_spheres_in_the_crystal_μB": [{"Gd": 7.34}, {"Gd": 7.34}]}, "ground_state": {"method": "r²SCAN", "program": "dft", "energy_above_hull_meV_per_atom": 0, "magnetic_order": "ferromagnetic"}, "notes_on_the_results": {"notes": ["Another cut of this face gives 1.41 J/m², as the mean of its two sides."]}, "run_times": {"this_property": ["The learned potential PET-OMat, first guess at the structure, which DFT may not use (6 atoms): 9 s on 4 vCPUs (Intel Xeon).", "The learned potential PET-OMat, screening and relaxations of candidate slabs, 3 runs (at most 96 atoms): from 28 s (1 face) to 92 s (7 faces) on 16 vCPUs (AMD EPYC), summing to 2.5 min.", "r²SCAN relaxation in a fixed cell, 2 runs (spin-polarised, cell with vacuum, 5 steps): 70 s (18 atoms, 49 k-points) and 2.5 min (24 atoms, 35 k-points) on 4 vCPUs (AMD EPYC 9R45).", "r²SCAN relaxation in a fixed cell, 5 runs (spin-polarised, cell with vacuum): from 31 s (18 atoms, 49 k-points, 4 steps) to 2.5 min (36 atoms, 28 k-points, 5 steps) on 16 vCPUs (AMD EPYC), summing to 6.5 min.", "r²SCAN single point, 7 runs (spin-polarised): from 50 s (18 atoms, 100 k-points, cell with vacuum) to 7.5 min (24 atoms, 70 k-points, cell with vacuum) on 4 vCPUs, summing to 22 min.", "r²SCAN single point (36 atoms, 60 k-points, spin-polarised, cell with vacuum): 10 s on one H100 GPU.", "r²SCAN single point, 5 runs (spin-polarised): from 36 s (18 atoms, 100 k-points, cell with vacuum) to 94 s (36 atoms, 49 k-points, cell with vacuum) on 16 vCPUs (AMD EPYC), summing to 5.7 min.", "Together these used 5.6 vCPU-hours and 10 s of an H100.", "These runs were for 7 cuts of its faces together."]}}